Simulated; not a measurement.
{"formula": "C24H32FeN2O10", "space_group": "P-1", "property": "orbital make-up of the electronic states", "method": {"name": "r²SCAN+rVV10, with Löwdin's projections of the states", "program": "our DFT code", "known_error": "In our tests on 61 crystals, our DFT code and VASP agreed within 0.05 eV on a centre and 1 point on a share nine times in ten, but another choice of orbitals often changes a share by 10 to 60% of itself, and typically moves a centre by 0.1 eV, or by 0.3 for an early metal's d and 0.7 for a metal's p."}, "notes": ["Our DFT code projects the states on free atoms' orbitals, made orthogonal by Löwdin's method, and our own script averages over energy, so counts and shares are approximate.", "The remaining notes are on the crystal's structure and ground state.", "Without a U, the gap in r²SCAN+rVV10 of a compound with moments on an open d shell can be several times too narrow.", "r²SCAN+rVV10 can choose the wrong magnetic order, or give one to a crystal that really has none."], "caution": "The crystal's structure or ground state is in some doubt; see the notes after the results.", "values": {"filled_shells": null, "shares_of_the_band_edges_percent": null}, "structure": {"cell": {"a": 7.209, "b": 8.744, "c": 10.788, "alpha": 78.34, "beta": 72.59, "gamma": 70.5}, "sites": [["N", "2i", 0.1012, 0.2212, 0.9372], ["H", "2i", -0.0172, 0.0511, 0.6371], ["H", "2i", 0.1218, 0.2634, 0.3938], ["H", "2i", 0.1467, 0.7179, 0.7133], ["H", "2i", 0.1788, 0.727, 0.1884], ["H", "2i", 0.193, 0.9938, 0.5415], ["H", "2i", 0.2079, 0.9339, 0.7613], ["H", "2i", 0.2862, 0.4839, 0.3404], ["H", "2i", 0.2729, 0.6853, 0.4616], ["H", "2i", 0.37, 0.8991, 0.8431], ["H", "2i", 0.3337, 0.9722, 0.3052], ["H", "2i", 0.3378, 0.2111, 0.6017], ["H", "2i", 0.357, 0.5697, 0.8663], ["H", "2i", 0.3571, 0.409, 0.5373], ["H", "2i", 0.4544, 0.32, 0.0247], ["H", "2i", 0.4954, 0.2426, 0.4434], ["H", "2i", 0.4322, 0.7088, 0.3027], ["Fe", "1a", 0, 0, 0], ["C", "2i", 0.0458, 0.3555, 0.8509], ["C", "2i", 0.0739, 0.3684, 0.3251], ["C", "2i", 0.0756, 0.6211, 0.7333], ["C", "2i", 0.1082, 0.63, 0.21], ["C", "2i", 0.1382, 0.4843, 0.8226], ["C", "2i", 0.1666, 0.4943, 0.2953], ["C", "2i", 0.2432, 0.215, 0.9956], ["C", "2i", 0.2889, 0.471, 0.8859], ["C", "2i", 0.2898, 0.0703, 0.0938], ["C", "2i", 0.3413, 0.336, 0.9725], ["C", "2i", 0.38, 0.7504, 0.3999], ["C", "2i", 0.4424, 0.2794, 0.5422], ["O", "2i", 0.1279, 0.0289, 0.6289], ["O", "2i", 0.1973, 0.9645, 0.1089], ["O", "2i", 0.2426, 0.8801, 0.8453], ["O", "2i", 0.2668, 0.9198, 0.3895], ["O", "2i", 0.4127, 0.0594, 0.1587]], "relaxed_in": "r²SCAN+rVV10", "starting_structure": "a measured one from the Crystallography Open Database"}, "ground_state": {"method": "r²SCAN+rVV10", "program": "our DFT code", "energy_above_hull_meV_per_atom": 132, "magnetic_order": "ferromagnetic", "kind_of_order_is_decided_in_this_method": false}, "notes_on_the_results": {"notes": ["A run for this analysis departs from the ground state's: a moment differs by 2.00 μB. So one of the two isn't converged, or they are in different states. For that reason its figures, which follow, don't count as the crystal's values. Filled states per atom, of the shells that this analysis covers, with their centre, and in brackets their mean energies around the 10% and the 90% mark: N 2p, 3.3 electrons at −5.94 eV (−9.73 to −3.18); H 1s, 0.5 electrons at −7.16 eV (−10.01 to −4.48); Fe 3d, 6.3 electrons at −1.60 eV (−4.88 to −0.14); C 2p, 2.5 electrons at −6.39 eV (−9.79 to −3.04); O 2p, 4.8 electrons at −5.67 eV (−9.55 to −3.20). Energies are from the valence-band top, and states are counted down to −12 eV. A shell may have gaps between its marks, and a little weight in a distant band can pull either one far out.", "A run for this analysis departs from the ground state's: a moment differs by 2.00 μB. So one of the two isn't converged, or they are in different states. For that reason its figures, which follow, don't count as the crystal's values. States within 0.3 eV of the valence-band top: 79% Fe 3d, 13% C 2p, 5% O 2p and 2% N 2p. The highest filled state itself is 82% Fe 3d, 10% C 2p, 6% O 2p and 1% N 2p. States within 0.3 eV of the conduction-band bottom: 47% C 2p, 24% Fe 3d, 14% N 2p, 11% O 2p and 4% in other orbitals. The lowest empty state itself is 70% C 2p, 19% N 2p, 7% O 2p, 1% H 1s and 3% in other orbitals. The analysis covers only N 2p, H 1s, Fe 3d, C 2p and O 2p, so any other shell, such as the s of Fe, counts among the other orbitals, however large its part. The other spin's edge lies 1.50 eV below the top and 0.07 eV above the bottom. The top and the bottom have the same spin.", "The remaining notes are on the crystal's structure and ground state.", "Its volume ends 8% smaller than in the measured structure from which it began. The calculation leaves out thermal and zero-point expansion.", "The magnetic order is undecided, since the lowest states are too close to rank with confidence. The spins lie 7.2 Å or more apart and hardly couple, so they would be paramagnetic at all but the lowest temperatures.", "The gap depends on the order: in r²SCAN+rVV10 and on the same k-points, another state, with opposed spins and no net moment, has a gap that is 0.07 eV wider."]}, "run_times": {"this_property": ["Our DFT code, r²SCAN+rVV10 single point with density of states (69 atoms, 60 k-points, 378-point k-mesh for the density of states, spin-polarised): 14 min on 32 vCPUs (Intel Xeon).", "Our DFT code, r²SCAN+rVV10 single point with density of states (69 atoms, 140 k-points, 378-point k-mesh for the density of states, spin-polarised): 16 min on 16 vCPUs (Intel Xeon).", "Together these used 12 vCPU-hours."]}}